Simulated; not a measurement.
{"material": "amorphous SiO₂/largely crystalline HfO₂ with an oxide layer of 75% Li and 25% Ca", "family": "dipole layers between amorphous silica and largely crystalline hafnia", "design": {"dopant": "Li", "codopant": "Ca", "share": 25}, "added_cations_1e14_per_cm2": {"Ca": 1.81, "Li": 5.44}, "method": "Learned potentials made this structure. NEP89 quenched the two films, and PET-MAD relaxed them, and then, with every mass set to 25 u, melted the middle of the stack at 5000 K, held it at 3200 K for 4.5 ps, cooled it to 1400 K in 9 ps and then to 100 K, and relaxed it. r²SCAN at 500 eV (PAW, Γ point, dipole correction) then relaxed it for up to 12 steps, towards 0.12 eV/Å. Atoms tagged 0 stayed where the potentials put them, and those tagged 2 moved as one body. The undoped stacks' and crystalline oxides' values were calculated beforehand in the DFT code, with the same PAW files. A threshold shift is the vacuum step of a blank, which is the same stack with a layer of HfO₂, less this stack's.", "check_against_measurements": "This method missed its check: for six elements, differences between mean shifts were 0.32 V off, where 0.25 was allowed and predicting no change gives 0.44. That supports a large change's direction, and not its size. The other quantities are unchecked. No measured shift was compared for Ca. No measured shift was compared for Li.", "limits": "There is no silicon channel, gate metal or fixed charge, and the layer was put at the interface by hand. The potentials have no explicit long-range electrostatics. PET-MAD's energies favour large dipoles more than r²SCAN's do, so it probably exaggerates differences between layers. The slab's free faces can set its gap. The melt's height is fixed by an assumed volume for each oxide, which the added thickness mostly repeats.", "note": "This is one small glass. Its step scatters from glass to glass by 0.6 to 1.2 V, depending on the layer, so only the mean of many is a prediction. A state's shares are as the DFT code divides it among the atoms, and another division would give other shares.", "zero_of_the_shifts": "The blank only adds HfO₂ to HfO₂, which should shift nothing, yet its vacuum step lies 0.26 ± 0.05 V from that of the stack with no layer, for an unknown cause. So the zero of these shifts is unsure by about that much, and those from the blank were mostly more negative than the measured ones.", "threshold_shift_of_all_cells_V": {"mean": -0.872, "standard_error": 0.086, "cells": 127, "mean_from_the_stack_with_no_layer": -0.613}, "r2SCAN": {"vacuum_step_hafnia_less_silica_eV": -0.978, "slab_gap_eV": 4.377, "highest_filled_state_shares": {"Si": 0.02, "O": 0.94, "Hf": 0.03, "Li": 0.0, "Ca": 0.01}, "lowest_empty_state_shares": {"Si": 0.0, "O": 0.4, "Hf": 0.59, "Li": 0.0, "Ca": 0.0}, "threshold_shift_V": -1.164, "largest_force_left_eV_per_angstrom": 0.063, "dopants": {"Ca": {"effective_coordination_number": 5.06, "oxygen_bond_angstrom": 2.315, "share_of_its_oxygens_on_Si": 0.67, "share_of_its_oxygens_on_Hf": 0.56}, "Li": {"effective_coordination_number": 3.61, "oxygen_bond_angstrom": 1.981, "share_of_its_oxygens_on_Si": 0.79, "share_of_its_oxygens_on_Hf": 0.37}}, "Si_O_Si_bridges": 38, "oxygens_on_one_Si": 20, "O_O_bonds": 0}, "structure_from_the_learned_potentials": {"cell_angstrom": [10.5, 10.5, 28.0], "elements": "Si Si O O O Si O Si Si O O Si O O Si O O O O O O Si O O Si Si Si Si O O O Si O O O O Si O Si O O O O O Si O O O Si O O Si O Si O O Si O O O Si O Si O O O O O Si O Si O Hf O Hf O O O O O O O O O Hf Hf Hf Hf O O O O O O O Hf Hf Hf O O O O O Hf Hf O O O O Hf O Hf O O O Hf O Hf Hf O Hf O O Hf O O O O Hf Hf Hf O Hf O O O O O Hf O Hf O O O Li Li Li Li O O Ca O O Ca O Li Li", "tags": "1101001110111000010010110100001001100010000000110111110001011111001110111111111111212121212221121122212222212222121221221212122121211121211112221111111111111", "positions_angstrom": [[2.943, 6.444, 15.373], [5.715, 7.517, 9.778], [6.332, 1.3, 5.42], [0.772, 8.568, 13.078], [5.314, 8.679, 8.628], [4.929, 1.329, 6.274], [5.383, 0.44, 12.619], [7.566, 3.471, 10.704], [2.233, 1.792, 12.233], [9.841, 3.925, 7.147], [6.263, 2.607, 10.593], [10.113, 2.845, 12.258], [8.748, 2.58, 11.432], [1.359, 10.039, 5.667], [8.41, 9.022, 7.614], [3.289, 8.158, 5.847], [5.456, 6.79, 6.643], [0.39, 4.094, 11.533], [3.045, 9.826, 7.86], [9.927, 9.384, 7.185], [4.499, 6.494, 10.224], [8.284, 3.799, 7.609], [2.804, 0.305, 12.012], [0.623, 1.578, 12.102], [10.483, 0.13, 6.312], [9.859, 7.759, 13.147], [7.74, 1.018, 6.194], [6.879, 6.454, 7.338], [4.402, 2.863, 6.354], [0.426, 1.409, 7.182], [2.619, 2.751, 10.876], [3.821, 6.833, 6.626], [3.861, 0.31, 5.584], [7.384, 1.836, 14.201], [7.848, 9.866, 17.228], [8.003, 7.577, 7.009], [0.567, 2.962, 7.573], [3.082, 6.84, 8.104], [1.415, 3.754, 10.341], [7.867, 2.301, 7.181], [8.279, 9.181, 9.206], [9.19, 0.723, 5.441], [6.716, 6.516, 8.957], [3.444, 5.372, 6.0], [4.472, 10.071, 8.633], [1.948, 3.514, 6.999], [10.062, 3.108, 13.836], [4.404, 0.22, 10.1], [2.856, 9.693, 6.23], [2.394, 4.961, 15.474], [0.188, 2.919, 16.572], [3.4, 5.781, 9.275], [6.794, 7.948, 10.932], [9.455, 10.062, 16.88], [8.104, 3.951, 9.201], [0.556, 2.949, 9.192], [3.469, 4.04, 6.949], [4.534, 8.638, 11.654], [7.447, 10.14, 6.976], [9.793, 6.219, 13.601], [6.736, 4.831, 13.463], [2.786, 2.542, 13.537], [1.86, 8.94, 14.216], [3.408, 9.036, 13.879], [3.98, 4.497, 8.454], [5.157, 0.792, 7.808], [2.08, 5.203, 9.988], [8.002, 10.214, 11.709], [4.291, 10.236, 11.693], [7.414, 4.981, 6.913], [8.146, 8.934, 10.828], [9.202, 7.902, 11.614], [7.252, 6.526, 18.432], [9.406, 0.494, 15.557], [7.695, 1.212, 18.527], [6.653, 6.491, 13.519], [1.973, 0.568, 17.962], [1.793, 7.648, 15.314], [7.234, 7.398, 16.624], [1.574, 10.166, 15.216], [5.3, 5.347, 18.304], [9.174, 2.759, 19.022], [2.209, 9.63, 22.571], [5.655, 7.922, 18.767], [2.207, 2.946, 21.046], [8.624, 6.407, 15.337], [5.706, 8.195, 21.051], [2.206, 9.412, 16.96], [3.957, 6.792, 20.565], [5.79, 2.715, 18.958], [9.208, 9.626, 22.576], [7.457, 9.314, 20.759], [2.206, 1.57, 22.518], [9.036, 7.541, 18.95], [7.47, 2.314, 16.9], [3.959, 0.281, 22.143], [5.07, 7.976, 13.537], [8.818, 2.516, 15.294], [2.207, 6.82, 22.521], [0.457, 9.313, 20.756], [0.46, 6.793, 20.564], [3.804, 7.136, 16.636], [0.457, 4.064, 20.753], [5.707, 2.947, 21.046], [7.458, 0.279, 22.144], [2.205, 4.378, 22.572], [7.456, 6.794, 20.565], [1.844, 5.626, 18.274], [3.956, 1.542, 20.562], [7.458, 5.53, 22.144], [0.46, 1.542, 20.56], [9.208, 2.946, 21.045], [7.687, 4.923, 17.415], [5.709, 4.375, 22.575], [4.081, 10.048, 16.973], [3.957, 5.53, 22.146], [7.459, 1.542, 20.561], [5.941, 9.114, 17.061], [0.458, 5.529, 22.143], [9.208, 6.817, 22.518], [0.533, 2.115, 18.343], [3.958, 4.064, 20.758], [2.191, 8.136, 18.734], [9.208, 8.196, 21.05], [9.688, 0.497, 18.209], [3.96, 9.316, 20.754], [9.207, 1.566, 22.514], [5.927, 9.08, 14.982], [2.208, 8.196, 21.048], [4.0, 1.361, 18.265], [0.458, 0.281, 22.142], [5.415, 4.02, 13.789], [3.617, 6.427, 18.508], [10.084, 6.156, 16.663], [5.707, 9.624, 22.58], [3.91, 6.456, 14.07], [9.208, 4.376, 22.573], [2.375, 2.785, 18.938], [6.033, 3.733, 17.316], [5.859, 0.267, 18.43], [0.344, 7.075, 18.27], [5.708, 1.564, 22.513], [7.458, 4.064, 20.756], [5.705, 6.815, 22.521], [1.001, 4.714, 16.713], [6.888, 1.198, 11.691], [1.396, 3.14, 14.848], [7.836, 6.48, 11.816], [4.516, 2.475, 16.68], [7.351, 4.668, 11.88], [7.742, 10.2, 13.965], [8.911, 8.314, 14.38], [7.839, 4.563, 14.705], [4.994, 1.873, 14.324], [0.058, 8.872, 17.104], [3.569, 4.42, 13.854], [4.594, 2.324, 10.028]]}, "structure_after_r2SCAN": {"cell_angstrom": [10.5, 10.5, 28.0], "elements": "Si Si O O O Si O Si Si O O Si O O Si O O O O O O Si O O Si Si Si Si O O O Si O O O O Si O Si O O O O O Si O O O Si O O Si O Si O O Si O O O Si O Si O O O O O Si O Si O Hf O Hf O O O O O O O O O Hf Hf Hf Hf O O O O O O O Hf Hf Hf O O O O O Hf Hf O O O O Hf O Hf O O O Hf O Hf Hf O Hf O O Hf O O O O Hf Hf Hf O Hf O O O O O Hf O Hf O O O Li Li Li Li O O Ca O O Ca O Li Li", "tags": "1101001110111000010010110100001001100010000000110111110001011111001110111111111111212121212221121122212222212222121221221212122121211121211112221111111111111", "positions_angstrom": [[2.539, 6.4, 15.222], [5.669, 7.492, 9.735], [6.332, 1.3, 5.42], [0.468, 8.424, 12.982], [5.314, 8.679, 8.628], [4.929, 1.329, 6.274], [5.161, 0.414, 12.579], [7.401, 3.476, 10.623], [2.033, 1.761, 12.176], [9.841, 3.925, 7.147], [6.141, 2.563, 10.465], [9.953, 2.87, 12.187], [8.574, 2.649, 11.403], [1.359, 10.039, 5.667], [8.41, 9.022, 7.614], [3.289, 8.158, 5.847], [5.456, 6.79, 6.643], [0.284, 4.12, 11.513], [3.045, 9.826, 7.86], [9.927, 9.384, 7.185], [4.48, 6.464, 10.215], [8.284, 3.799, 7.609], [2.594, 0.285, 11.9], [0.433, 1.592, 11.966], [10.483, 0.13, 6.312], [9.527, 7.686, 13.097], [7.74, 1.018, 6.194], [6.879, 6.454, 7.338], [4.402, 2.863, 6.354], [0.426, 1.409, 7.182], [2.534, 2.776, 10.907], [3.821, 6.833, 6.626], [3.861, 0.31, 5.584], [7.088, 1.845, 13.882], [7.304, 9.967, 17.073], [8.003, 7.577, 7.009], [0.567, 2.962, 7.573], [3.082, 6.84, 8.104], [1.348, 3.78, 10.351], [7.867, 2.301, 7.181], [8.279, 9.181, 9.206], [9.19, 0.723, 5.441], [6.716, 6.516, 8.957], [3.444, 5.372, 6.0], [4.472, 10.071, 8.633], [1.948, 3.514, 6.999], [9.836, 3.07, 13.762], [4.312, 0.232, 10.075], [2.856, 9.693, 6.23], [1.963, 4.926, 15.324], [-0.318, 2.999, 16.416], [3.368, 5.77, 9.27], [6.619, 8.027, 10.925], [8.917, 10.126, 16.76], [8.104, 3.951, 9.201], [0.556, 2.949, 9.192], [3.469, 4.04, 6.949], [4.258, 8.623, 11.612], [7.447, 10.14, 6.976], [9.339, 6.147, 13.51], [6.383, 4.793, 13.31], [2.513, 2.462, 13.529], [1.487, 8.888, 14.13], [3.033, 9.01, 13.824], [3.98, 4.497, 8.454], [5.157, 0.792, 7.808], [2.038, 5.211, 9.977], [7.861, 10.251, 11.674], [4.089, 10.225, 11.632], [7.414, 4.981, 6.913], [8.007, 8.966, 10.802], [8.983, 7.856, 11.539], [6.702, 6.579, 18.234], [8.937, 0.534, 15.431], [7.126, 1.32, 18.307], [6.286, 6.449, 13.485], [1.424, 0.685, 17.792], [1.412, 7.639, 15.277], [6.75, 7.515, 16.48], [1.088, 10.154, 15.027], [4.832, 5.361, 18.23], [8.59, 2.867, 18.805], [1.651, 9.697, 22.363], [5.116, 7.965, 18.586], [1.648, 3.013, 20.838], [8.086, 6.383, 15.223], [5.148, 8.262, 20.843], [1.635, 9.526, 16.839], [3.399, 6.858, 20.357], [5.29, 2.774, 18.735], [8.65, 9.693, 22.368], [6.898, 9.38, 20.551], [1.648, 1.637, 22.31], [8.501, 7.574, 18.752], [6.906, 2.387, 16.624], [3.401, 0.348, 21.935], [4.662, 7.933, 13.464], [8.407, 2.564, 15.088], [1.649, 6.887, 22.313], [-0.101, 9.38, 20.548], [-0.098, 6.859, 20.356], [3.512, 7.002, 16.431], [-0.101, 4.13, 20.545], [5.149, 3.014, 20.838], [6.9, 0.346, 21.936], [1.646, 4.445, 22.364], [6.897, 6.86, 20.357], [1.348, 5.69, 18.077], [3.398, 1.609, 20.354], [6.899, 5.597, 21.936], [-0.099, 1.608, 20.352], [8.649, 3.013, 20.837], [7.109, 5.064, 17.02], [5.15, 4.442, 22.367], [3.528, 10.081, 16.818], [3.398, 5.597, 21.938], [6.9, 1.609, 20.353], [5.41, 9.174, 16.902], [-0.1, 5.596, 21.935], [8.649, 6.884, 22.31], [-0.021, 2.214, 18.18], [3.399, 4.131, 20.55], [1.696, 8.18, 18.516], [8.649, 8.263, 20.842], [9.138, 0.588, 18.065], [3.402, 9.383, 20.546], [8.649, 1.633, 22.306], [5.486, 9.134, 14.855], [1.65, 8.263, 20.84], [3.464, 1.433, 18.072], [-0.1, 0.348, 21.934], [5.054, 3.997, 13.654], [3.126, 6.455, 18.32], [9.581, 6.184, 16.513], [5.148, 9.691, 22.372], [3.442, 6.41, 13.869], [8.65, 4.443, 22.365], [1.829, 2.882, 18.745], [5.484, 3.808, 17.09], [5.301, 0.342, 18.236], [-0.176, 7.122, 18.087], [5.15, 1.631, 22.305], [6.9, 4.131, 20.548], [5.146, 6.882, 22.313], [0.498, 4.79, 16.512], [6.751, 1.29, 11.793], [1.072, 3.112, 14.797], [7.649, 6.457, 11.75], [3.979, 2.546, 16.487], [7.026, 4.685, 11.75], [7.353, 10.158, 13.87], [8.555, 8.29, 14.283], [7.507, 4.486, 14.499], [4.692, 1.841, 14.242], [-0.477, 8.942, 16.977], [3.188, 4.37, 13.71], [4.446, 2.307, 10.018]]}, "run_times": ["melt and quench of 2 cells with the learned potential PET-MAD, 64 runs (157 atoms): 1,968 to 5,883 s each on 4 vCPUs (AMD EPYC, Intel Xeon).", "r²SCAN relaxation, 127 runs (157 atoms): 94 to 970 s each on 16 vCPUs (AMD EPYC, Intel Xeon).", "HSE06 single point, 4 runs (157 atoms): 369 to 795 s each on 16 vCPUs (AMD EPYC, Intel Xeon)."]}